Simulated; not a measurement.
{"formula": "C12H26N8O10Pt", "space_group": "P-1", "property": "orbital make-up of the electronic states", "method": {"name": "r²SCAN+rVV10, with Löwdin's projections of the states", "program": "our DFT code", "known_error": "In our tests on 61 crystals, our DFT code and VASP agreed within 0.05 eV on a centre and 1 point on a share nine times in ten, but another choice of orbitals often changes a share by 10 to 60% of itself, and typically moves a centre by 0.1 eV, or by 0.3 for an early metal's d and 0.7 for a metal's p."}, "notes": ["Our DFT code projects the states on free atoms' orbitals, made orthogonal by Löwdin's method, and our own script averages over energy, so counts and shares are approximate.", "A shell's centre is the mean energy of the middle 80% of its filled states, over all its element's atoms, and its marks are the means around their 10% and 90% points. Its count includes its share of the bonds, so a formally empty shell has one too.", "What a shell has below the lowest energy that is counted, as in the 2s bands of N, O and F, is left out, so its count can be short.", "Energies are from the valence-band top, and states are counted down to −12 eV. A shell may have gaps between its marks, so its centre is a mean and needn't be a level. Weight in a distant band can pull a mark far out, and the centre too.", "The shares of the highest filled and the lowest empty state are means over any states that are degenerate with them. Those within 0.3 eV can differ, since a flatter band nearby can outweigh that state.", "The rest of the states lies in shells that aren't named, such as most elements' outer s, or in no orbital, as between the atoms. Most metals' empty p shells aren't projected on, so their neighbours' counts and shares take in part of that weight.", "These states are calculated without spin–orbit coupling, which would split Pt 5d.", "The remaining notes are on the crystal's structure and ground state.", "In a crystal of molecules, the gap in r²SCAN+rVV10 was typically 35 to 45% narrower than by G₀W₀ in our tests.", "With spin–orbit coupling a gap in r²SCAN+rVV10 is usually too narrow, so it needn't be nearer the real one than the gap without."], "caution": "The crystal's structure or ground state is in some doubt; see the notes after the results.", "structure": {"cell": {"a": 7.303, "b": 7.386, "c": 10.587, "alpha": 69.54, "beta": 73.81, "gamma": 73.94}, "sites": [["Pt", "1a", 0, 0, 0], ["C", "2i", 0.0223, 0.7434, 0.6212], ["C", "2i", 0.0764, 0.7037, 0.4942], ["C", "2i", 0.1647, 0.1585, 0.3423], ["C", "2i", 0.2401, 0.1007, 0.2135], ["C", "2i", 0.2294, 0.148, 0.5553], ["C", "2i", 0.2786, 0.6026, 0.4487], ["O", "2i", 0.2869, 0.5869, 0.8649], ["O", "2i", 0.2866, 0.8892, 0.9451], ["O", "2i", 0.3494, 0.0977, 0.6311], ["O", "2i", 0.4608, 0.2914, 0.8844], ["O", "2i", 0.4023, 0.4667, 0.1447], ["N", "2i", -0.0499, 0.7331, 0.1336], ["N", "2i", 0.0449, 0.2439, 0.5913], ["N", "2i", 0.2851, 0.1078, 0.4303], ["N", "2i", 0.4506, 0.4711, 0.8679], ["H", "2i", 0.041, 0.2748, 0.7687], ["H", "2i", 0.1866, 0.2822, 0.8624], ["H", "2i", 0.1631, -0.0096, 0.2172], ["H", "2i", 0.1241, 0.6997, 0.6888], ["H", "2i", 0.0481, 0.618, 0.1066], ["H", "2i", 0.2845, 0.5376, 0.3694], ["H", "2i", 0.3002, 0.7826, 0.9035], ["H", "2i", 0.2108, 0.2273, 0.1249], ["H", "2i", 0.3958, 0.0405, 0.1987], ["H", "2i", 0.3327, 0.4898, 0.536], ["H", "2i", 0.3752, 0.7091, 0.4052], ["H", "2i", 0.3583, 0.8289, 1.0217], ["H", "2i", 0.4282, 0.0331, 0.4055]], "relaxed_in": "r²SCAN+rVV10", "starting_structure": "a measured one from the Crystallography Open Database"}, "values": {"filled_shells": {"Pt 5d": {"electrons_per_atom": 8.5, "centre_eV": -0.87, "lower_mark_eV": -5.7, "upper_mark_eV": -0.1}, "C 2p": {"electrons_per_atom": 2.6, "centre_eV": -4.89, "lower_mark_eV": -8.6, "upper_mark_eV": -1.7}, "O 2p": {"electrons_per_atom": 4.6, "centre_eV": -3.77, "lower_mark_eV": -8.5, "upper_mark_eV": -0.8}, "N 2p": {"electrons_per_atom": 3.4, "centre_eV": -5.59, "lower_mark_eV": -9.5, "upper_mark_eV": -1.1}, "H 1s": {"electrons_per_atom": 0.6, "centre_eV": -5.78, "lower_mark_eV": -9.4, "upper_mark_eV": -3.1}}, "shares_within_0.3_eV_of_the_valence_band_top_percent": {"Pt 5d": 49, "O 2p": 17, "C 2p": 15, "N 2p": 12, "H 1s": 2, "the rest": 5}, "shares_within_0.3_eV_of_the_conduction_band_bottom_percent": {"N 2p": 33, "O 2p": 29, "C 2p": 28, "H 1s": 5, "Pt 5d": 1, "the rest": 4}, "shares_of_the_highest_filled_state_percent": {"C 2p": 38, "O 2p": 26, "N 2p": 25, "Pt 5d": 8, "H 1s": 1, "the rest": 2}, "shares_of_the_lowest_empty_state_percent": {"C 2p": 56, "N 2p": 28, "H 1s": 9, "O 2p": 2, "the rest": 5}}, "ground_state": {"method": "r²SCAN+rVV10", "program": "our DFT code", "energy_above_hull_meV_per_atom": 275, "magnetic_order": "none"}, "notes_on_the_results": {"notes": ["The remaining notes are on the crystal's structure and ground state.", "The crystal's relaxation moved far from the starting structure.", "Its volume ends 8% smaller than in the measured structure from which it began. The calculation leaves out thermal and zero-point expansion."]}, "run_times": {"this_property": ["Our DFT code, r²SCAN+rVV10 single point with density of states (57 atoms, 48 k-points, 432-point k-mesh for the density of states): 4.1 min on 16 vCPUs (Intel Xeon)."]}}